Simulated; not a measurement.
{"formula": "CeSF", "space_group": "P4/nmm", "property": "magnetic ground state among collinear orders", "method": {"name": "r²SCAN", "program": "dft", "known_error": "On compounds of Ce, Yb and the actinides in our tests, it told rightly whether a magnet has a net moment or is an antiferromagnet in 29 of 41, and gave moments to 30 of 43 that have no magnetic order."}, "notes": ["The moments are spins alone, and a site's is that within a sphere whose radius is about 0.4 of its atom's shortest bond.", "r²SCAN leaves the 4f electron of trivalent Ce at the Fermi level, which can make an insulator a metal. A partly filled 4f shell has several states in r²SCAN, and a calculation can end in one that is up to 0.1 eV per atom above the lowest.", "Beside the open 4f shell of trivalent Ce, Eu or Yb, the gap in r²SCAN usually opens at the 4f levels, and was 4 to 8 times too narrow in our tests on five oxides.", "The moment on Ce is the spin alone, without the orbital moment, which opposes the spin and is usually larger."], "caution": "Some of these results are doubtful; see the notes after them.", "structure": {"origin_choice": 2, "cell": {"a": 3.993, "c": 6.96}, "sites": [["Ce", "2c", 0.25, 0.25, 0.2303], ["S", "2c", 0.25, 0.25, 0.6501], ["F", "2a", 0.75, 0.25, 0]], "relaxed_in": "r²SCAN", "starting_structure": "a measured one from the Crystallography Open Database"}, "values": {"magnetic_order": "ferromagnetic", "kind_of_order_is_decided_in_this_method": false, "net_moment_μB_per_formula_unit": 1.0, "magnetisation_T": 0.21, "site_moments_μB": {"Ce": 0.96}, "list_of_orders_from_another_structure_or_filling": [{"order": "spins opposed in none of the Ce–Ce pairs at 3.99 Å, none at 4.27 Å, all at 4.70 Å, none at 5.63 Å, none at 5.67 Å and none at 7.07 Å", "energy_meV_per_magnetic_atom": -1.5}, {"order": "spins opposed in none of the Ce–Ce pairs at 3.99 Å, all at 4.27 Å, all at 4.70 Å, none at 5.63 Å, none at 5.67 Å and all at 7.07 Å", "energy_meV_per_magnetic_atom": -0.9}, {"order": "spins opposed in all of the Ce–Ce pairs at 3.99 Å, half at 4.27 Å, half at 4.70 Å, none at 5.63 Å, none at 5.67 Å and none at 7.07 Å", "energy_meV_per_magnetic_atom": -0.5}, {"order": "parallel spins", "energy_meV_per_magnetic_atom": 0}, {"order": "spins opposed in half of the Ce–Ce pairs at 3.99 Å, half at 4.27 Å, half at 4.70 Å, all at 5.63 Å, all at 5.67 Å and half at 7.07 Å", "energy_meV_per_magnetic_atom": 0.6}]}, "ground_state": {"method": "r²SCAN", "program": "dft", "energy_above_hull_meV_per_atom": 0}, "notes_on_the_results": {"notes": ["By their coarse meshes of k-points, the list's energies can be several meV off.", "The runs in the list of orders had another structure, spin state or filling of the orbitals than the ground state, so their energies don't measure the coupling of its spins.", "The magnetic order is undecided, since the lowest states are too close to rank with confidence. One of them has opposed spins and no net moment, and the values are for another. The pairs that S bridges at over 140° are Ce–S–Ce at 5.65 Å (147°).", "This is the lowest state found from 21 collinear starts. The list's distances and energies, per Ce, are from rougher runs with fewer k-points, on one structure close to the final one. With the two compared states relaxed and with the full k-points, the best other state (spins opposed in none of the pairs at 3.99 Å, all at 4.27 Å, none at 4.70 Å, none at 5.63 Å, none at 5.67 Å and all at 7.07 Å) lies within 0.1 meV per Ce of it. The gap depends on the order: in r²SCAN and on the same k-points, another state, with opposed spins and no net moment, has a gap that is 0.11 eV wider. The list leaves out further states, from 0.0 up.", "Parallel spins gain 267 meV per Ce on leaving the crystal's symmetry, under which the electrons share a degenerate level's orbitals equally. That comes from filling some of those orbitals rather than others, together with the distortion, and mostly from the filling if the atoms hardly move.", "Spin–orbit coupling, which the search of orders leaves out, splits an f shell's levels by itself, so the real crystal may gain nothing by distorting.", "A distortion to a lower symmetry strains the crystal by up to 0.3%, which is averaged out in the structure that is given."]}}